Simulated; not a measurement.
{"property": "core-level binding energies and their shifts (XPS)", "surface": "Si(100)-(2×1), with one OH and one H on each dimer, and every OH on the same side of the row", "species": "SiMe3(OEt) (ethoxytrimethylsilane), adsorbed whole. No atom of it is within bonding distance of the surface. It accepts 2 hydrogen bonds.", "structure_from": "r²SCAN+rVV10 in our DFT code relaxed it, after a search with a learned potential. It's the lowest structure found in which the adsorbate stays whole, and its reactions, which may lead lower, weren't searched for. In that functional it lies at -0.74 eV from the clean slab and the free adsorbate.", "series": ["Core levels after adsorption of trimethylsilyl compounds, Me3SiX, on Si(100)-(2×1), with one OH and one H on each dimer, and every OH on the same side of the row, changing the group X", "Core levels after adsorption of SiMe3(OEt) on Si(100), changing how the surface is ended"], "slab": "The slab was cut from the bulk crystal, with 7 atomic layers and an H-capped back. The lowest 2 layers and their H are held. The best arrangements from annealing with the learned potential PET-MAD-S were at most 0.01 eV lower in DFT. Here its cell has 57 Si, 38 H, 5 O and 5 C in all, on 1.18 nm², which makes 0.85 of the added species per nm². The clean face is metastable, as a rearranged form of a slab of 84 atoms lies about 0.8 eV lower in r²SCAN+rVV10.", "definition": "A binding energy is the energy that takes one electron out of that atom's core shell, with the other electrons relaxed and the nuclei held, as in the main line of an X-ray photoelectron spectrum (XPS). It counts from the clean face's vacuum level, with the substrate's own lines held where they are on the clean face, as spectra are aligned in practice. A measured spectrum counts from the sample's Fermi level, and so lies several eV lower, so it's the distances between the lines here, the substrate's included, that compare with one. A shift is this line less the other, so that a positive one is a higher binding energy. Its initial-state part is the change in the depth of the shell's Kohn–Sham level without a hole, and its final-state part is the rest, which is negative where the hole is better screened. Satellites, multiplets and vibrations are left out.", "method": "Plane-wave PAW DFT in VASP 6.6.1, in r²SCAN, HSE06 and PBEsol, all on that one structure, with a cutoff of 450 eV, real-space projectors, Gaussian smearing of 0.05 eV, a shifted 2×2 mesh, and the Coulomb kernel cut off across the vacuum. The PAW files are Si_GW, H, O and C. Each energy is the difference of two self-consistent total energies, with and without the hole (ΔSCF). The hole is spherical and has no spin, and the rest of the core is frozen. The runs have no spin. The electron leaves the slab. Our own classical correction turns the thin slab, with a hole in every cell, into a thick solid with one hole. It treats the hole as a charge in a layered dielectric (after Komsa and Pasquarello, Phys. Rev. Lett. 110, 095505, 2013), whose permittivity is the slab's own answer to a field in r²SCAN. With a hole the bands' fillings are held, with few or no empty bands, so VASP's warnings of too few bands and of their order are expected. The energy is minimised until a step gains under 3 meV, or for at most 16 steps (twice, if those still gain over 30), in PBEsol from the ground state's orbitals, and then in each other functional from the last one's. That aims at the state which grows out of the ground state, though where the hole pulls an empty level down, electrons can drift into it. HSE06 took one point of that mesh, plus r²SCAN's change from there to the whole mesh. Charges are Bader's, from critic2, and count the hole's own. They're only a rough guide to a shift, since a hole makes its atom's basin swell, and the border between two atoms of one element moves easily. So a species' gain of Bader electrons overstates what the hole draws from the slab, most of all where its atom is bonded to the surface. A bond here is a distance within about 0.4 Å of the sum of two covalent radii.", "scale": "The calculation gives only differences, so each functional is made to match one measured line of each element, which no shift depends on: Si 2p3/2 at 107.1 eV in SiH4 gas (our estimate from the 107.3 eV that Ozaki et al., 2016 give for Si 2p, which we take for the doublet's centre); O 1s at 539.9 eV in H2O gas (as given by Ozaki et al., 2016); C 1s at 290.84 eV in CH4 gas (as given by Wang and Chong, 2025).", "known_errors": "Our lab check was on bare and ended faces of Si, Ge, diamond and SiC, small organic molecules on Si and Ge, and bare III–V faces. r²SCAN missed 31 measured shifts between two lines of one element in one sample by 0.12 eV on average, or 25% of their mean size (HSE06 by 0.12 eV and PBEsol by 0.14 eV), and by 0.6 at most, and had the right sign in 24 of the 25 of 0.2 eV or more. It missed 6 distances between lines of unlike elements by 0.17 eV on average, or 0.06% (HSE06 by 0.16 eV and PBEsol by 0.24 eV), and by 0.3 at most. In a change of those from one species or surface to another it missed by 0.23 eV, or 25% of the changes' mean size. That met our own marks. It had no case like this one, with such a species on this sort of substrate, so these values' errors may be larger. On the molecules by which we chose the PAW files, r²SCAN's shifts differed on average from those of all-electron PySCF, whose whole core relaxes, by 0.18 eV for Si (7%; 6 molecules; 0.11 eV in the final-state part alone), 0.03 eV for O (2%; 8 molecules; 0.05 eV in the final-state part alone) and 0.05 eV for C (1%; 10 molecules; 0.03 eV in the final-state part alone). In tests on a few insulators and semiconductors, a line moved by 0.03 eV on average and 0.16 at most with the holes twice as far apart, at the same coverage (21 holes, in PBEsol); by 0.03 eV on average and 0.10 at most with a thicker slab (9 holes, in PBEsol); by 0.01 eV on average and 0.08 at most with a finer k-mesh (15 holes, in PBEsol); by 0.03 eV on average and 0.13 at most with a cutoff of 600 eV and exact projectors (9 holes, in r²SCAN). No shift of a surface species from a free molecule was checked against measurements, and such a one also has the error of the face's vacuum level. The lines are for this coverage, and include the field of the species in the other cells. In three PBEsol tests outside metals, a quarter of the coverage moved a line by 0.14 to 0.37 eV, or 14 to 27% of the species' change to the vacuum level. A line also depends on its structure: bonds 0.02 Å shorter moved one molecule's Hf 4f by 0.22 eV.", "substrate": {"about": "Its own lines are of a hole on one atom near the clean slab's middle, which is only 6 Å under its outermost atoms, moved by their initial-state shifts to the mean of that element's atoms there.", "binding_energy_eV": {"Si 2p3/2": {"r²SCAN": 103.57, "HSE06": 103.68, "PBEsol": 103.71}}, "standard_deviation_of_those_atoms'_levels_in_r²SCAN_eV": {"Si": 0.15}, "electronic_permittivity_in_the_slab's_middle_in_r²SCAN": 11.1, "change_of_the_vacuum_level_from_the_clean_face's_in_r²SCAN_eV": -0.72}, "lines": [{"line": "Si 2p3/2", "atom": "Si1", "which_is": "Si in SiMe3(OEt) (which has no bond to the surface), bonded to O and 3 C", "atoms_like_it_with_itself": 1, "bond_lengths_ang": {"O": [1.69], "C": [1.85, 1.86, 1.86]}, "height_over_the_clean_face's_outermost_heavy_atom_ang": 2.8, "binding_energy_eV": {"r²SCAN": 106.24, "HSE06": 106.27, "PBEsol": 106.19}, "shifts": [{"from": "the substrate's own line", "eV": {"r²SCAN": 2.67, "HSE06": 2.59, "PBEsol": 2.48}, "initial-state_part_in_r²SCAN_eV": 0.55, "final-state_part_in_r²SCAN_eV": 2.12}, {"from": "free SiMe3(OEt)'s Si bonded to O and 3 C", "eV": {"r²SCAN": 0.0, "HSE06": 0.0, "PBEsol": -0.04}, "initial-state_part_in_r²SCAN_eV": 1.02, "final-state_part_in_r²SCAN_eV": -1.02}], "in_r²SCAN": {"bader_charge_without_and_with_the_hole_e": [2.88, 2.14], "species'_gain_of_bader_electrons_with_the_hole": 0.06, "correction_for_the_hole's_images_already_included_eV": 3.45}}, {"line": "O 1s", "atom": "O2", "which_is": "O in SiMe3(OEt) (which has no bond to the surface), bonded to C and Si", "atoms_like_it_with_itself": 1, "bond_lengths_ang": {"C": [1.44], "Si": [1.69]}, "hydrogen_bonds": ["accepted from O, 1.76 Å from the H", "accepted from O, 1.82 Å from the H"], "height_over_the_clean_face's_outermost_heavy_atom_ang": 1.8, "binding_energy_eV": {"r²SCAN": 537.48, "HSE06": 537.46, "PBEsol": 537.57}, "shifts": [{"from": "free SiMe3(OEt)'s O bonded to C and Si", "eV": {"r²SCAN": 0.14, "HSE06": 0.15, "PBEsol": 0.14}, "initial-state_part_in_r²SCAN_eV": 1.56, "final-state_part_in_r²SCAN_eV": -1.42}], "in_r²SCAN": {"bader_charge_without_and_with_the_hole_e": [-1.39, -0.81], "species'_gain_of_bader_electrons_with_the_hole": 0.1, "correction_for_the_hole's_images_already_included_eV": 3.29}}, {"line": "C 1s", "atom": "C3", "which_is": "C in SiMe3(OEt) (which has no bond to the surface), bonded to 3 H and Si", "atoms_like_it_with_itself": 3, "bond_lengths_ang": {"H": [1.09, 1.09, 1.09], "Si": [1.86]}, "height_over_the_clean_face's_outermost_heavy_atom_ang": 3.2, "binding_energy_eV": {"r²SCAN": 289.51, "HSE06": 289.54, "PBEsol": 289.53}, "shifts": [{"from": "free SiMe3(OEt)'s C bonded to 3 H and Si", "eV": {"r²SCAN": -0.25, "HSE06": -0.24, "PBEsol": -0.28}, "initial-state_part_in_r²SCAN_eV": 0.73, "final-state_part_in_r²SCAN_eV": -0.98}], "in_r²SCAN": {"bader_charge_without_and_with_the_hole_e": [-0.73, -1.38], "species'_gain_of_bader_electrons_with_the_hole": 0.05, "range_of_the_like_atoms'_initial-state_shifts_from_this_one_eV": [-0.2, 0.19], "correction_for_the_hole's_images_already_included_eV": 3.48}}, {"line": "C 1s", "atom": "C4", "which_is": "C in SiMe3(OEt) (which has no bond to the surface), bonded to 2 H, O and C", "atoms_like_it_with_itself": 1, "bond_lengths_ang": {"H": [1.09, 1.09], "O": [1.44], "C": [1.51]}, "height_over_the_clean_face's_outermost_heavy_atom_ang": 2.1, "binding_energy_eV": {"r²SCAN": 291.79, "HSE06": 291.84, "PBEsol": 291.71}, "shifts": [{"from": "free SiMe3(OEt)'s C bonded to 2 H, O and C", "eV": {"r²SCAN": -0.24, "HSE06": -0.23, "PBEsol": -0.3}, "initial-state_part_in_r²SCAN_eV": 0.99, "final-state_part_in_r²SCAN_eV": -1.23}], "in_r²SCAN": {"bader_charge_without_and_with_the_hole_e": [0.52, -0.56], "species'_gain_of_bader_electrons_with_the_hole": 0.07, "correction_for_the_hole's_images_already_included_eV": 3.31}}, {"line": "C 1s", "atom": "C5", "which_is": "C in SiMe3(OEt) (which has no bond to the surface), bonded to 3 H and C", "atoms_like_it_with_itself": 1, "bond_lengths_ang": {"H": [1.09, 1.09, 1.09], "C": [1.51]}, "height_over_the_clean_face's_outermost_heavy_atom_ang": 2.7, "binding_energy_eV": {"r²SCAN": 290.25, "HSE06": 290.27, "PBEsol": 290.21}, "shifts": [{"from": "free SiMe3(OEt)'s C bonded to 3 H and C", "eV": {"r²SCAN": -0.26, "HSE06": -0.25, "PBEsol": -0.32}, "initial-state_part_in_r²SCAN_eV": 0.93, "final-state_part_in_r²SCAN_eV": -1.19}], "in_r²SCAN": {"bader_charge_without_and_with_the_hole_e": [0.03, -1.09], "species'_gain_of_bader_electrons_with_the_hole": 0.06, "correction_for_the_hole's_images_already_included_eV": 3.38}}], "agreement_of_the_functionals": {"shifts_whose_sign_they_agree_on": 5, "shifts_whose_sign_they_disagree_on": 0, "other_shifts_within_0.1_eV_of_zero_in_one_or_more": 1, "their_mean_span": "0.07 eV, or 12% of the shifts' mean size"}, "clean_face's_top_atoms'_binding_energies_in_r²SCAN_eV": ["O bonded to H and Si, 0.0 Å deep: 536.60", "Si bonded to O and 3 Si, 1.5 Å deep: 104.55", "Si bonded to H and 3 Si, 1.5 Å deep: 103.77", "Si bonded to 4 Si, 2.8 Å deep: 103.48"], "structure": {"about": "In Å, with z along the outward normal. The atoms with lines are numbered, and the rest of the species and the slab's nearest atoms follow.", "cell_ang": [[10.872, 0.0, 0.0], [0.0, 10.872, 0.0], [0.0, 0.0, 26.0]], "atoms": ["Si1 0.00 0.00 0.00", "O2 0.99 -0.85 -1.08", "C3 -1.52 -1.01 0.36", "C4 2.00 -1.81 -0.72", "C5 1.42 -3.07 -0.13", "C -0.44 1.53 -0.94", "H -1.17 2.14 -0.39", "H 0.43 2.15 -1.15", "H -0.90 1.27 -1.90", "C 0.98 0.36 1.54", "H 1.27 -0.55 2.08", "H 0.39 0.96 2.23", "H 1.89 0.91 1.31", "H -2.02 -1.29 -0.57", "H -1.30 -1.93 0.91", "H -2.23 -0.43 0.95", "H 0.96 -2.88 0.84", "H 0.68 -3.50 -0.80", "H 2.22 -3.81 0.01", "H 2.71 -1.33 -0.03", "H 2.54 -2.03 -1.65", "H -0.10 -1.63 -2.23", "H 1.79 0.29 -2.23", "H 4.76 -1.68 -2.97", "H -0.70 3.81 -2.97", "H 2.01 -4.40 -2.97", "H -3.41 1.06 -2.95", "O -0.71 -2.07 -2.86", "O 2.29 0.91 -2.80", "H -2.73 -3.88 -2.45", "Si 4.38 -1.30 -4.36", "Si 1.65 -4.02 -4.38"]}, "run_times": ["the ground state of a slab in VASP, in PBEsol and then r²SCAN, with its answer to a field (105 atoms): 723 s on 16 vCPUs (AMD EPYC).", "the ground state of a slab in VASP, in PBEsol and then r²SCAN and then HSE06 (105 atoms): 1,129 s on 16 vCPUs (AMD EPYC).", "a core hole of a slab in VASP, in PBEsol and then r²SCAN, 5 runs (105 atoms): 283 to 468 s each on 16 vCPUs (AMD EPYC, Intel Xeon).", "a core hole of a slab in VASP, in PBEsol and then r²SCAN and then HSE06, 5 runs (105 atoms): 385 to 621 s each on 16 vCPUs (AMD EPYC, Intel Xeon)."]}